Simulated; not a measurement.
{"formula": "K2CeNpTe4", "space_group": "P2/m", "property": "electric field gradients and quadrupole couplings", "method": {"name": "r²SCAN+rVV10", "program": "dft", "known_error": "In our tests on 74 crystals, none a known magnet or with a U, 83 quadrupole couplings lay typically 10% from the measured ones, but small ones can be far off, and in four salts with nearly degenerate d orbitals Fe's Mössbauer splittings were mostly 1.6 to 3 times too large."}, "notes": ["The gradients are for atoms at rest. Vzz is the tensor's principal value of largest size. A coupling is the size of eQVzz/h, for the isotope's tabulated quadrupole moment Q (Stone, IAEA, INDC(NDS)-0833, 2021). A site's number counts its element's sites in the structure's order.", "Spin–orbit coupling is left out, which can move the gradients at and beside Ce, Np and Te. In our tests it moved some heavy elements' by next to nothing, and Bi's in Bi₂Se₃ by over half.", "The gradients are those of the magnetic state, whose order, uneven filling of the orbitals or slight distortion can give a site a gradient or an asymmetry that the structure's symmetry forbids. Where it makes a site's atoms differ, the largest is given. An NQR line leaves out the hyperfine field of that order, which would split it.", "The remaining notes are on the crystal's structure and ground state.", "r²SCAN leaves the 4f electron of trivalent Ce at the Fermi level, which can make an insulator a metal. A partly filled 4f shell has several states in r²SCAN, and a calculation can end in one that is up to 0.1 eV per atom above the lowest.", "A partly filled 5f shell has several states in r²SCAN, and a calculation can end in one that is up to 0.1 eV per atom above the lowest, with another gap and another ranking of the magnetic orders.", "The ground state's moments on neptunium are the spins alone, without the orbital moments that spin–orbit coupling brings. The real moments on neptunium, and their order, may be quite different, or they may vanish.", "The ground state's two gaps alone don't show whether spin–orbit coupling has inverted the bands.", "With spin–orbit coupling a gap in r²SCAN+rVV10 is usually too narrow, unless the bands are inverted, so it needn't be nearer the real one than the gap without.", "r²SCAN+rVV10 can choose the wrong magnetic order, or give one to a crystal that really has none."], "caution": "The crystal's structure or ground state is in some doubt; see the notes after the results.", "values": {"sites": {"K1": {"Vzz_1e21_V_per_m2": -0.67, "asymmetry": 0.07, "Vzz_axis": "at 49° to its shortest bond (to Te)", "isotope": "39K", "quadrupole_coupling_size_MHz": 0.974, "highest_NQR_line_MHz": 0.488}, "K2": {"Vzz_1e21_V_per_m2": -0.69, "asymmetry": 0.02, "Vzz_axis": "at 47° to its shortest bond (to Te)", "isotope": "39K", "quadrupole_coupling_size_MHz": 1.01, "highest_NQR_line_MHz": 0.504}, "Ce": {"Vzz_1e21_V_per_m2": null}, "Np": {"Vzz_1e21_V_per_m2": null}, "Te1": {"Vzz_1e21_V_per_m2": 0.4, "asymmetry": 0.6}, "Te2": {"Vzz_1e21_V_per_m2": -1.22, "asymmetry": 0.79}}}, "structure": {"cell": {"a": 7.99, "b": 4.622, "c": 8.508, "beta": 108.32}, "sites": [["K", "1a", 0, 0, 0], ["K", "1e", 0.5, 0.5, 0], ["Ce", "1f", 0, 0.5, 0.5], ["Np", "1g", 0.5, 0, 0.5], ["Te", "2m", 0.2418, 0, 0.7184], ["Te", "2n", 0.2639, 0.5, 0.2832]], "relaxed_in": "r²SCAN+rVV10", "starting_structure": "a calculated one from the Alexandria database"}, "ground_state": {"method": "r²SCAN+rVV10", "program": "dft", "energy_above_hull_meV_per_atom": 0, "magnetic_order": "antiferromagnetic"}, "notes_on_the_results": {"notes": ["In 10²¹ V/m², Vzz comes out as +1.32 (asymmetry 0.12) at Ce and +4.33 (asymmetry 0.71) at Np. That isn't given as a value, since the f shell may be partly filled, and this calculation can't be relied on for which of its orbitals are filled.", "The remaining notes are on the crystal's structure and ground state.", "Beside the open 4f shell of trivalent Ce, the gap in r²SCAN+rVV10 usually opens at the 4f levels, and one of this size was typically a third of HSE06's in our tests."]}, "run_times": {"this_property": ["r²SCAN+rVV10 single point with electric field gradients, 2 runs (16 atoms, 72 k-points, spin-polarised): 14 to 20 min each on 16 vCPUs (Intel Xeon)."]}}